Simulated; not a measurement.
{"formula": "IrSn4", "space_group": "P3_121", "property": "core-level binding energy in X-ray photoemission", "of": {"line": "Ir 4f7/2"}, "method": {"name": "HSE06 without the valence electrons' spin–orbit coupling, with a core electron lifted to the Fermi level on one atom in a supercell of 60 atoms, and the valence electrons relaxed (ΔSCF)", "program": "dft", "known_error": "In our tests without moments, this calculation in HSE06 put 15 measured lines of elements past Ti too low by 0.4 to 2.8 eV, so only differences between one element's crystals should be set against measurements."}, "notes": ["The energies are the calculation's own, with no measured line to set their scale. In the supercell, the DFT code's search for a lower state of the electrons was off. Satellites, vibrations and surfaces are left out.", "The remaining notes are on the crystal's structure and ground state.", "r²SCAN puts grey tin, the reference for Sn, about 0.1 eV per atom too far below white tin, the metal (against the real difference in Mehl et al., arXiv:2010.07168). So a metal's formation energy can be about 0.1 eV too high for each Sn atom, as our fit to measured intermetallics also finds, with a wide scatter. That changes its energy above the hull only where elemental Sn is a competing phase."], "structure": {"cell": {"a": 6.849, "c": 8.617}, "sites": [["Ir", "3a", 0.3117, 0, "1/3"], ["Sn", "3b", 0.0842, 0, "5/6"], ["Sn", "3b", 0.6289, 0, "5/6"], ["Sn", "6c", 0.2341, 0.4952, 0.9344]], "relaxed_in": "r²SCAN", "starting_structure": "a calculated one from the Materials Cloud three-dimensional crystals database, as copied in the data set Massive Atomic Diversity"}, "values": {"binding_energy_from_the_fermi_level_eV": 59.55, "counted_from": "the Fermi level"}, "ground_state": {"method": "r²SCAN", "program": "dft", "energy_above_hull_meV_per_atom": 13, "magnetic_order": "none"}, "notes_on_the_results": {"notes": ["The same calculation in plain r²SCAN gives 60.54 eV. Part of that difference is the core's own, and alike in all of the element's crystals."]}, "run_times": {"this_property": ["HSE06 single point (15 atoms, 100 k-points): 3.7 min on 16 vCPUs (AMD EPYC).", "HSE06 ΔSCF core-level binding energy from a ground state and a spin-polarised core-hole run (60 atoms, 24 k-points): 4.6 h on 32 vCPUs (Intel Xeon).", "r²SCAN single point (15 atoms, 96 k-points): 23 s on 16 vCPUs (AMD EPYC).", "r²SCAN ΔSCF core-level binding energy from a ground state and a spin-polarised core-hole run (60 atoms, 24 k-points): 6.3 min on 16 vCPUs (AMD EPYC).", "Together these used 149 vCPU-hours."]}}